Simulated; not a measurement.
{"formula": "As2O3", "space_group": "P2_1/c", "property": "relaxed structure and ground state", "method": {"name": "PBE", "program": "dft", "in_general": "The crystal is relaxed with density functional theory in a plane-wave PAW code, using PBE, a GGA functional, with spin. DFT starts from a learned potential's guess (PET-MAD or PET-OMat) where that lies near the starting structure, and from the starting structure too where the guess goes far. A few collinear magnetic orders are tried wherever a moment survives, and the relaxation keeps the starting symmetry unless such an order lowers it. All this is at 0 K, for perfectly ordered crystals, without zero-point energy, spin–orbit coupling, a Hubbard U or long-range dispersion forces."}, "caution": "Some of these results are doubtful; see the notes after them.", "values": {"volume_Å3_per_atom": 18.96, "density_g_per_cm3": 3.47, "formation_energy_eV_per_atom": -1.192, "band_gap_eV": 4.08, "least_direct_gap_eV": 4.21, "magnetic_order": "none"}, "structure": {"cell": {"a": 4.67, "b": 14.273, "c": 7.118, "beta": 126.93}, "sites": [["As", "4e", 0.1214, 0.1598, 0.12], ["As", "4e", 0.2741, 0.1126, 0.7407], ["O", "4e", 0.0095, 0.6167, 0.6641], ["O", "4e", 0.1255, 0.2162, 0.5591], ["O", "4e", 0.3353, 0.6519, 0.4732]], "relaxed_in": "PBE", "starting_structure": "a measured one from the Crystallography Open Database", "before_relaxation": {"space_group": "P2_1/c", "cell": {"a": 4.53, "b": 12.99, "c": 6.698, "beta": 128.56}, "sites": [["As", "4e", 0.1459, 0.1496, 0.1416], ["As", "4e", 0.2846, 0.1017, 0.7423], ["O", "4e", 0.01, 0.6025, 0.6613], ["O", "4e", 0.1271, 0.219, 0.5647], ["O", "4e", 0.3156, 0.6381, 0.4608]]}}, "measured": ["Measured at an unlisted temperature: a = 4.530 Å, b = 12.990 Å, c = 6.698 Å and β = 128.56° (Pertlik, Monatshefte für Chemie - Chemical Monthly, 1978; COD 9009693). The relaxed volume is 23.1% larger. In the measured cell, the relaxed fractional coordinates put every atom within 0.20 Å of its measured place."], "notes_on_the_results": {"notes": ["Relaxed As₂O₃: space group P2_1/c, 20 atoms in the primitive cell, 18.96 Å³ per atom, 3.47 g/cm³", "Neighbours: As1 has 3 O (1 at 1.82 and 2 at 1.83 Å) [AsO₃ trigonal pyramid]. As2 has 3 O (1 at 1.81 and 2 at 1.82 Å) [AsO₃ trigonal pyramid]. O1 has 2 As at 1.82 and 1.83 Å (126° apart). O2 has 2 As at 1.81 and 1.83 Å (133° apart). O3 has 2 As at 1.82 Å (126° apart).", "The strongest bonds, judged by their lengths, form layers, and the shortest contact between those is As–O at 4.02 Å.", "Formation energy: −1.192 eV per atom, from grey As (space group R-3m) and O₂ molecules.", "Magnetism: no moments survive from a start with parallel spins.", "Band gap (PBE): 4.08 eV, indirect, from the zone-boundary point k = (0, 0.5, 0) to a point near k = (0.3, 0, −0.59). The least direct gap is 4.21 eV, at a point near k = (0.26, 0, −0.54). Here k is in the reciprocal axes of the conventional cell."], "on_the_method": {"caveats": ["Its layers, chains or molecules are all but unbound in this functional, so its volume probably depends on where the relaxation stopped."]}}, "run_times": {"this_calculation": ["PBE single point (20 atoms, 30 k-points, spin-polarised): 23 s on 4 vCPUs (AMD EPYC).", "PBE relaxation, 2 runs (20 atoms): 15 s (24 k-points, 2 steps) and 3.1 min (30 k-points, 22 steps) on 4 vCPUs (AMD EPYC).", "PBE relaxation (20 atoms, 108 k-points, 2 steps): 19 s on 16 vCPUs (Intel Xeon).", "PBE single point with band energies (20 atoms, 24 k-points, bands at 79 k-points): 10 s on 16 vCPUs (AMD EPYC).", "PBE single point with band energies, 2 runs (20 atoms, 24 k-points): 10 s (bands at 20 k-points) and 15 s (bands at 34 k-points) on 4 vCPUs (AMD EPYC).", "Together these used 24 vCPU-minutes."]}}